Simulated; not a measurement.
{"formula": "TaPt12Al3", "space_group": "P4/mmm", "property": "Bader charges", "method": {"name": "r²SCAN, with Bader's analysis of the density", "program": "our DFT code", "known_error": "In our tests on over 100 crystals, our DFT code's and VASP's mean charges of an element differed by 0.01 e in the median, and by about 0.3 e at most, in perchlorates, where our DFT code's match a calculation with all the electrons."}, "notes": ["Sites are numbered by element in the order of the structure's list, and are given only where an element's atoms differ by 0.05 e or more.", "A Bader charge is not an oxidation state: in a salt it's usually smaller, and in an alloy it also counts how the atoms share the space.", "Our own script averages the atoms' charges, and gives any maximum of the density on a bond between two like atoms of a non-metal or metalloid to those atoms.", "Electrons between the atoms, as in an electride, count as an atom's unless the density has a maximum there.", "The values leave out spin–orbit coupling."], "structure": {"cell": {"a": 3.917, "c": 15.608}, "sites": [["Ta", "1a", 0, 0, 0], ["Pt", "1c", 0.5, 0.5, 0], ["Pt", "1d", 0.5, 0.5, 0.5], ["Pt", "2h", 0.5, 0.5, 0.2506], ["Pt", "4i", 0, 0.5, 0.1252], ["Pt", "4i", 0, 0.5, 0.3763], ["Al", "1b", 0, 0, 0.5], ["Al", "2g", 0, 0, 0.2592]], "relaxed_in": "r²SCAN", "starting_structure": "a calculated one from the Alexandria database"}, "values": {"mean_charges_e": {"Ta": 1.88, "Pt": -0.69, "Al": 2.12}, "charges_of_unlike_sites_e": {"Pt1": -0.57, "Pt2": -0.69, "Pt3": -0.74, "Pt4": -0.58, "Pt5": -0.79}, "mean_basin_volumes_Å3": {"Ta": 11.4, "Pt": 17.7, "Al": 5.4}}, "ground_state": {"method": "r²SCAN", "program": "our DFT code", "energy_above_hull_meV_per_atom": 2, "magnetic_order": "none"}, "run_times": {"this_property": ["Our DFT code, r²SCAN single point with Bader charges (16 atoms, 864 k-points): 22 s on 16 vCPUs (AMD EPYC)."]}}